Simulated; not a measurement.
{"material": "amorphous SiO₂/largely crystalline HfO₂ with an oxide layer of 75% W and 25% Rb", "family": "dipole layers between amorphous silica and largely crystalline hafnia", "design": {"dopant": "W", "codopant": "Rb", "share": 25}, "added_cations_1e14_per_cm2": {"Rb": 1.81, "W": 5.44}, "method": "Learned potentials made this structure. NEP89 quenched the two films, and PET-MAD relaxed them, and then, with every mass set to 25 u, melted the middle of the stack at 5000 K, held it at 3200 K for 4.5 ps, cooled it to 1400 K in 9 ps and then to 100 K, and relaxed it. r²SCAN at 500 eV (PAW, Γ point, dipole correction) then relaxed it for up to 12 steps, towards 0.12 eV/Å. Atoms tagged 0 stayed where the potentials put them, and those tagged 2 moved as one body. The undoped stacks' and crystalline oxides' values were calculated beforehand in the DFT code, with the same PAW files. A threshold shift is the vacuum step of a blank, which is the same stack with a layer of HfO₂, less this stack's.", "check_against_measurements": "This method missed its check: for six elements, differences between mean shifts were 0.32 V off, where 0.25 was allowed and predicting no change gives 0.44. That supports a large change's direction, and not its size. The other quantities are unchecked. No measured shift was compared for Rb. No measured shift was compared for W.", "limits": "There is no silicon channel, gate metal or fixed charge, and the layer was put at the interface by hand. The potentials have no explicit long-range electrostatics. PET-MAD's energies favour large dipoles more than r²SCAN's do, so it probably exaggerates differences between layers. The slab's free faces can set its gap. The melt's height is fixed by an assumed volume for each oxide, which the added thickness mostly repeats.", "note": "This is one small glass. Its step scatters from glass to glass by 0.6 to 1.2 V, depending on the layer, so only the mean of many is a prediction. A state's shares are as the DFT code divides it among the atoms, and another division would give other shares.", "zero_of_the_shifts": "The blank only adds HfO₂ to HfO₂, which should shift nothing, yet its vacuum step lies 0.26 ± 0.05 V from that of the stack with no layer, for an unknown cause. So the zero of these shifts is unsure by about that much, and those from the blank were mostly more negative than the measured ones.", "threshold_shift_of_all_cells_V": {"mean": -0.943, "standard_error": 0.091, "cells": 125, "mean_from_the_stack_with_no_layer": -0.665}, "r2SCAN": {"vacuum_step_hafnia_less_silica_eV": 0.45, "slab_gap_eV": 3.073, "highest_filled_state_shares": {"O": 0.96, "Si": 0.0, "Hf": 0.04, "W": 0.0, "Rb": 0.0}, "lowest_empty_state_shares": {"O": 0.4, "Si": 0.0, "Hf": 0.04, "W": 0.55, "Rb": 0.0}, "threshold_shift_V": -1.833, "largest_force_left_eV_per_angstrom": 0.098, "dopants": {"Rb": {"effective_coordination_number": 4.48, "oxygen_bond_angstrom": 2.908, "share_of_its_oxygens_on_Si": 0.0, "share_of_its_oxygens_on_Hf": 0.22}, "W": {"effective_coordination_number": 4.12, "oxygen_bond_angstrom": 1.808, "share_of_its_oxygens_on_Si": 0.08, "share_of_its_oxygens_on_Hf": 0.46}}, "Si_O_Si_bridges": 47, "oxygens_on_one_Si": 2, "O_O_bonds": 0}, "structure_from_the_learned_potentials": {"cell_angstrom": [10.5, 10.5, 31.0], "elements": "O O O O O O O O Si O Si O O O Si O Si O O Si O Si O O Si Si Si O O O Si O O O Si O Si O O O Si O O O O O O O O Si Si Si Si O Si O O O O Si O O Si O Si O Si O O O Si Si Hf O O Hf Hf O O O O Hf O O O O O Hf O Hf O O O O Hf O O Hf O Hf O Hf O O O O O O Hf O O O O Hf Hf Hf O Hf O O Hf O O O Hf O Hf O O O Hf Hf O O Hf O Hf O O O Hf O Hf O O W O O O Rb O W O O O O O O O W O O O W O Rb O W O O W", "tags": "001010101101101100101000000111100101010101101000101000101111001110101011212122221212212111121121211212122211222212112122112122122122112111121211111111111111111111111111111", "positions_angstrom": [[5.346, 7.885, 5.786], [6.791, 5.822, 6.187], [8.364, 10.363, 10.634], [0.037, 2.566, 7.002], [6.389, 6.384, 12.294], [3.437, 4.273, 8.421], [8.73, 5.345, 12.452], [1.665, 0.792, 6.034], [3.711, 8.819, 11.491], [5.768, 0.102, 10.21], [1.586, 2.216, 6.796], [7.288, 4.967, 10.243], [0.717, 9.338, 11.076], [2.336, 8.826, 7.533], [7.249, 0.686, 9.787], [2.026, 3.369, 10.506], [7.77, 0.373, 6.635], [4.191, 5.452, 6.163], [6.755, 3.727, 12.576], [1.474, 7.513, 8.009], [5.126, 1.733, 12.16], [8.383, 5.905, 6.456], [7.542, 0.557, 8.231], [5.347, 9.317, 7.983], [9.937, 8.491, 6.246], [5.214, 8.133, 9.097], [2.143, 9.734, 6.172], [0.447, 4.054, 12.388], [5.025, 8.6, 12.394], [3.904, 8.328, 9.97], [0.705, 10.407, 12.306], [5.153, 6.782, 8.182], [8.458, 3.424, 8.322], [0.599, 3.042, 17.689], [2.932, 2.97, 9.236], [3.413, 10.428, 11.381], [5.375, 6.476, 6.585], [7.548, 8.802, 12.548], [8.534, 5.994, 8.082], [2.538, 7.875, 12.028], [9.028, 3.075, 6.824], [7.473, 1.024, 12.882], [9.87, 4.866, 10.1], [8.937, 9.77, 6.336], [0.277, 6.7, 11.791], [9.098, 7.178, 5.71], [3.725, 9.862, 5.73], [1.899, 6.135, 7.229], [7.209, 2.151, 10.528], [8.52, 4.809, 9.192], [6.395, 7.926, 11.82], [2.922, 4.879, 6.99], [5.168, 9.394, 6.354], [10.449, 7.977, 7.701], [8.247, 10.231, 12.25], [0.84, 8.941, 5.467], [6.435, 7.985, 10.189], [3.073, 3.574, 16.297], [9.698, 10.265, 12.927], [1.565, 2.956, 12.012], [6.382, 10.398, 5.921], [2.355, 1.893, 8.183], [1.216, 7.777, 11.083], [4.17, 2.119, 9.826], [6.67, 2.205, 12.088], [8.192, 1.866, 6.127], [4.553, 0.973, 10.862], [2.261, 3.598, 6.199], [1.525, 7.258, 9.595], [8.988, 4.465, 5.972], [10.126, 5.236, 11.665], [7.256, 5.094, 11.864], [3.866, 2.393, 25.107], [6.419, 9.581, 19.977], [2.577, 4.146, 25.477], [2.284, 9.587, 18.089], [1.2, 4.145, 24.008], [0.078, 9.395, 23.711], [7.858, 5.888, 23.517], [7.852, 9.39, 23.516], [2.719, 3.061, 13.136], [3.862, 9.393, 25.108], [1.409, 4.097, 21.767], [5.331, 5.894, 23.71], [5.016, 7.643, 25.529], [6.564, 3.98, 21.933], [2.604, 9.393, 23.525], [5.79, 5.812, 21.359], [8.216, 8.488, 16.903], [10.466, 0.505, 20.185], [3.805, 0.843, 21.697], [7.822, 7.642, 25.469], [6.51, 0.737, 21.884], [0.186, 5.824, 20.273], [1.199, 7.646, 24.009], [2.51, 7.331, 18.854], [2.571, 0.643, 25.479], [2.557, 9.557, 21.38], [1.955, 7.642, 21.778], [3.868, 5.893, 25.105], [3.871, 8.661, 17.111], [6.451, 4.145, 24.003], [1.225, 9.475, 19.829], [10.263, 7.646, 25.533], [5.018, 4.144, 25.53], [2.574, 7.646, 25.481], [9.294, 2.108, 19.546], [4.096, 2.382, 19.611], [9.111, 9.393, 25.1], [2.608, 5.897, 23.524], [0.08, 2.395, 23.711], [5.327, 9.395, 23.713], [6.201, 3.312, 17.245], [9.113, 2.394, 25.101], [5.167, 0.695, 20.26], [0.17, 3.801, 19.838], [5.014, 0.644, 25.532], [2.971, 2.8, 21.39], [7.821, 0.646, 25.465], [10.261, 0.644, 25.529], [9.067, 6.029, 21.481], [4.617, 4.953, 14.361], [7.824, 4.146, 25.478], [4.442, 6.642, 20.112], [6.444, 0.645, 24.0], [7.854, 2.402, 23.517], [7.831, 9.326, 21.439], [0.083, 5.896, 23.716], [10.265, 4.143, 25.531], [1.186, 0.45, 21.894], [1.197, 0.645, 24.007], [9.112, 5.892, 25.103], [0.997, 1.433, 11.912], [1.441, 2.102, 19.973], [6.447, 7.645, 23.999], [2.854, 0.908, 17.551], [2.386, 5.951, 20.693], [6.95, 0.391, 17.646], [6.405, 7.68, 21.977], [2.606, 2.391, 23.526], [2.754, 2.792, 18.15], [5.328, 2.395, 23.712], [7.949, 2.385, 21.403], [8.861, 9.553, 19.433], [1.482, 9.868, 13.642], [7.578, 2.756, 18.105], [3.926, 4.6, 21.428], [9.298, 3.893, 21.408], [1.291, 8.837, 16.361], [5.414, 10.134, 15.201], [9.611, 10.446, 15.659], [7.452, 9.286, 18.253], [8.465, 4.232, 18.427], [6.129, 7.864, 18.213], [8.69, 2.222, 16.615], [2.162, 4.438, 19.27], [0.35, 0.347, 17.935], [6.737, 2.171, 19.702], [5.037, 2.263, 14.771], [0.253, 9.246, 14.987], [9.234, 7.959, 21.643], [0.92, 1.783, 15.298], [3.771, 9.744, 19.682], [10.433, 1.625, 16.701], [9.01, 0.564, 21.594], [7.085, 5.901, 16.095], [9.94, 7.817, 14.522], [4.303, 7.276, 18.254], [4.444, 5.85, 17.318], [7.49, 5.93, 20.361], [3.81, 3.466, 14.647]]}, "structure_after_r2SCAN": {"cell_angstrom": [10.5, 10.5, 31.0], "elements": "O O O O O O O O Si O Si O O O Si O Si O O Si O Si O O Si Si Si O O O Si O O O Si O Si O O O Si O O O O O O O O Si Si Si Si O Si O O O O Si O O Si O Si O Si O O O Si Si Hf O O Hf Hf O O O O Hf O O O O O Hf O Hf O O O O Hf O O Hf O Hf O Hf O O O O O O Hf O O O O Hf Hf Hf O Hf O O Hf O O O Hf O Hf O O O Hf Hf O O Hf O Hf O O O Hf O Hf O O W O O O Rb O W O O O O O O O W O O O W O Rb O W O O W", "tags": "001010101101101100101000000111100101010101101000101000101111001110101011212122221212212111121121211212122211222212112122112122122122112111121211111111111111111111111111111", "positions_angstrom": [[5.346, 7.885, 5.786], [6.791, 5.822, 6.187], [8.366, 10.386, 10.624], [0.037, 2.566, 7.002], [6.384, 6.402, 12.265], [3.437, 4.273, 8.421], [8.721, 5.342, 12.43], [1.665, 0.792, 6.034], [3.705, 8.826, 11.483], [5.763, 0.104, 10.195], [1.586, 2.216, 6.796], [7.284, 4.972, 10.23], [0.72, 9.373, 11.105], [2.336, 8.826, 7.533], [7.24, 0.698, 9.788], [2.054, 3.367, 10.52], [7.77, 0.373, 6.635], [4.191, 5.452, 6.163], [6.725, 3.741, 12.552], [1.474, 7.513, 8.009], [5.099, 1.74, 12.142], [8.383, 5.905, 6.456], [7.542, 0.557, 8.231], [5.347, 9.317, 7.983], [9.937, 8.491, 6.246], [5.214, 8.133, 9.097], [2.143, 9.734, 6.172], [0.454, 4.082, 12.37], [5.027, 8.619, 12.37], [3.903, 8.314, 9.965], [0.705, 10.443, 12.349], [5.153, 6.782, 8.182], [8.458, 3.424, 8.322], [0.653, 3.194, 17.753], [2.932, 2.97, 9.236], [3.404, 10.428, 11.342], [5.375, 6.476, 6.585], [7.559, 8.815, 12.524], [8.534, 5.994, 8.082], [2.533, 7.882, 12.021], [9.028, 3.075, 6.824], [7.447, 1.038, 12.863], [9.872, 4.875, 10.088], [8.937, 9.77, 6.336], [0.245, 6.731, 11.772], [9.098, 7.178, 5.71], [3.725, 9.862, 5.73], [1.899, 6.135, 7.229], [7.185, 2.164, 10.514], [8.52, 4.809, 9.192], [6.397, 7.945, 11.809], [2.922, 4.879, 6.99], [5.168, 9.394, 6.354], [10.449, 7.977, 7.701], [8.244, 10.256, 12.242], [0.84, 8.941, 5.467], [6.443, 7.999, 10.173], [3.15, 3.682, 16.375], [9.685, 10.326, 12.917], [1.588, 2.984, 12.042], [6.382, 10.398, 5.921], [2.355, 1.893, 8.183], [1.2, 7.811, 11.092], [4.183, 2.117, 9.793], [6.641, 2.217, 12.077], [8.192, 1.866, 6.127], [4.546, 0.975, 10.845], [2.261, 3.598, 6.199], [1.512, 7.288, 9.597], [8.988, 4.465, 5.972], [10.123, 5.254, 11.657], [7.243, 5.103, 11.857], [3.817, 2.589, 25.231], [6.474, 9.822, 20.05], [2.528, 4.342, 25.601], [2.258, 9.753, 18.208], [1.151, 4.341, 24.131], [0.029, 9.592, 23.834], [7.809, 6.084, 23.64], [7.804, 9.586, 23.64], [2.72, 3.131, 13.172], [3.814, 9.589, 25.232], [1.393, 4.31, 21.872], [5.282, 6.09, 23.833], [4.968, 7.839, 25.652], [6.544, 4.17, 22.04], [2.555, 9.59, 23.648], [5.776, 6.008, 21.461], [8.42, 8.608, 17.124], [10.458, 0.701, 20.321], [3.78, 1.024, 21.827], [7.773, 7.838, 25.592], [6.468, 0.924, 22.008], [0.162, 6.004, 20.389], [1.151, 7.842, 24.133], [2.53, 7.556, 18.911], [2.523, 0.84, 25.603], [2.543, 9.747, 21.51], [1.98, 7.825, 21.858], [3.819, 6.089, 25.229], [3.895, 8.918, 17.221], [6.402, 4.341, 24.126], [1.23, 9.684, 19.954], [10.214, 7.842, 25.656], [4.97, 4.34, 25.654], [2.525, 7.842, 25.604], [9.294, 2.254, 19.605], [4.085, 2.576, 19.76], [9.062, 9.589, 25.224], [2.559, 6.093, 23.648], [0.032, 2.592, 23.835], [5.278, 9.592, 23.836], [6.261, 3.347, 17.309], [9.064, 2.591, 25.224], [5.145, 0.874, 20.396], [0.136, 3.996, 19.906], [4.965, 0.841, 25.656], [2.931, 2.976, 21.538], [7.772, 0.842, 25.589], [10.212, 0.84, 25.653], [9.061, 6.198, 21.633], [4.616, 5.021, 14.367], [7.775, 4.343, 25.602], [4.475, 6.802, 20.151], [6.395, 0.841, 24.124], [7.806, 2.598, 23.641], [7.817, 9.501, 21.58], [0.034, 6.092, 23.84], [10.216, 4.339, 25.655], [1.167, 0.657, 22.014], [1.149, 0.841, 24.131], [9.064, 6.088, 25.227], [1.016, 1.464, 11.936], [1.42, 2.318, 20.096], [6.398, 7.841, 24.123], [2.826, 1.094, 17.716], [2.358, 6.11, 20.809], [7.207, 0.592, 17.73], [6.355, 7.883, 22.083], [2.557, 2.587, 23.649], [2.777, 2.99, 18.275], [5.279, 2.592, 23.835], [7.902, 2.575, 21.533], [8.923, 9.657, 19.629], [1.482, 9.919, 13.678], [7.637, 2.819, 18.194], [3.893, 4.789, 21.535], [9.283, 4.05, 21.484], [1.328, 8.955, 16.457], [5.512, 10.279, 15.399], [9.661, 10.581, 15.676], [7.574, 9.458, 18.387], [8.478, 4.338, 18.514], [6.171, 8.131, 18.259], [8.797, 2.416, 16.652], [2.133, 4.646, 19.34], [0.32, 0.482, 18.022], [6.738, 2.32, 19.794], [5.044, 2.345, 14.764], [0.284, 9.342, 15.081], [9.204, 8.119, 21.839], [1.012, 1.88, 15.366], [3.786, 9.893, 19.822], [10.51, 1.774, 16.772], [8.977, 0.763, 21.704], [7.279, 6.049, 16.475], [9.942, 7.926, 14.618], [4.326, 7.515, 18.344], [4.494, 6.115, 17.366], [7.493, 6.128, 20.491], [3.811, 3.546, 14.698]]}, "run_times": ["melt and quench of 2 cells with the learned potential PET-MAD, 64 runs (171 atoms): 2,789 to 5,677 s each on 4 vCPUs (AMD EPYC, Intel Xeon).", "r²SCAN relaxation, 128 runs (171 atoms): 146 to 1,477 s each on 16 vCPUs (AMD EPYC, Intel Xeon).", "HSE06 single point, 4 runs (171 atoms): 483 to 1,180 s each on 16 vCPUs (AMD EPYC, Intel Xeon)."]}